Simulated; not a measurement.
{"formula": "Fe2Pt8Ag", "space_group": "C2/m", "property": "magnetic ground state among collinear orders", "method": {"name": "r²SCAN", "program": "dft", "known_error": "On metals of V to Ni other than oxides and halides in our tests, it told rightly whether a magnet has a net moment or is an antiferromagnet in 82 of 96, made strong magnets' net moments 14% too large on average, and gave moments to 13 of 22 that have no magnetic order. Its competing phases and elements may have used any of our builds. Put on one zero, their energies agreed within 0.13 meV per atom in nine of ten, but about one magnetic run in fifty ended in another state."}, "notes": ["The moments are spins alone, and a site's is that within a sphere whose radius is about 0.4 of its atom's shortest bond.", "A label such as Pt1 counts that element's sites, in the structure's order.", "The values with spin–orbit coupling rest on a further run, with no atom moved and the spins started along c. All the others leave it out.", "Moments that are too large can reverse the polarisation's sign, as they do in iron.", "r²SCAN puts the magnetic metals Cr, Fe and Co too low in energy beside many of their compounds, so one that has been made can seem unstable, most of all where that element is among its competing phases.", "In our tests r²SCAN made most magnetic metals' net moments too large, a few by over half. A weak moment can be several times too large, and even a large one may not be real."], "caution": "Some of these results are doubtful; see the notes after them.", "structure": {"cell": {"a": 14.059, "b": 3.91, "c": 6.27, "beta": 106.35}, "sites": [["Fe", "4i", 0.2731, 0, 0.349], ["Pt", "4i", 0.1006, 0, 0.465], ["Pt", "4i", 0.1829, 0, 0.916], ["Pt", "4i", 0.3544, 0, 0.7932], ["Pt", "4i", 0.4516, 0, 0.2785], ["Ag", "2a", 0, 0, 0]], "relaxed_in": "r²SCAN", "starting_structure": "a calculated one from the Alexandria database"}, "values": {"magnetic_order": "ferromagnetic", "kind_of_order_is_decided_in_this_method": true, "net_moment_μB_per_formula_unit": 9.22, "magnetisation_T": 0.65, "site_moments_μB": {"Fe": 3.48, "Pt1": 0.37, "Pt2": 0.27, "Pt3": 0.35, "Pt4": 0.26}, "spin_polarisation_at_fermi_level_percent": -27, "with_spin_orbit": {"sizes_of_spin_moments_μB": {"Fe": 3.45, "Pt": {"from": 0.23, "to": 0.33}}, "net_spin_moment_μB_per_formula_unit": 8.88}, "without_it_on_the_same_k_points": {"sizes_of_spin_moments_μB": {"Fe": 3.47, "Pt": {"from": 0.25, "to": 0.35}}, "net_spin_moment_μB_per_formula_unit": 9.08}, "list_of_orders": [{"order": "parallel spins", "energy_meV_per_magnetic_atom": 0}, {"order": "spins opposed in none of the Fe–Fe pairs at 2.92 Å, none at 4.67 Å and all at 6.12 Å", "energy_meV_per_magnetic_atom": 17.2}, {"order": "spins opposed in none of the Fe–Fe pairs at 2.92 Å, half at 4.67 Å and all at 6.12 Å", "energy_meV_per_magnetic_atom": 31}, {"order": "spins opposed in none of the Fe–Fe pairs at 2.92 Å, all at 4.67 Å and none at 6.12 Å", "energy_meV_per_magnetic_atom": 37}, {"order": "spins opposed in all of the Fe–Fe pairs at 2.92 Å, none at 4.67 Å and all at 6.12 Å", "energy_meV_per_magnetic_atom": 73}]}, "ground_state": {"method": "r²SCAN", "program": "dft", "energy_above_hull_meV_per_atom": 60}, "notes_on_the_results": {"notes": ["By their coarse meshes of k-points, the list's energies can be several meV off.", "The polarisation is averaged over about 0.1 eV, and is negative since it favours the minority spin.", "This is the lowest state found from 15 collinear starts. The list's distances and energies, per Fe, are from rougher runs with fewer k-points, on the structure relaxed from parallel spins. With the two compared states relaxed and with the full k-points, the best other state lies 16.2 meV per Fe higher. The list leaves out further states, from +50 up."]}}